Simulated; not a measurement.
{"formula": "Sc2HfZrN4", "space_group": "P2/m", "property": "band gap", "method": {"name": "HSE06, without phonons or spin–orbit coupling", "program": "dft", "known_error": "In our tests HSE06 closed several narrow gaps, of up to 0.3 eV, and an optical one of 0.75 eV. A zero can also be false where the real crystal has a lower symmetry."}, "notes": ["The calculation keeps the crystal's symmetry, so it could miss a gap that needs orbitals or charges to order, or atoms to pair."], "structure": {"cell": {"a": 5.545, "b": 3.199, "c": 5.543, "beta": 109.47}, "sites": [["Sc", "1a", 0, 0, 0], ["Sc", "1e", 0.5, 0.5, 0], ["Hf", "1f", 0, 0.5, 0.5], ["Zr", "1g", 0.5, 0, 0.5], ["N", "2m", 0.2457, 0, 0.7465], ["N", "2n", 0.2471, 0.5, 0.2513]], "relaxed_in": "r²SCAN", "starting_structure": "a calculated one from the Alexandria database"}, "values": {"band_gap_eV": 0.0}, "ground_state": {"method": "r²SCAN", "program": "dft", "energy_above_hull_meV_per_atom": 10, "band_gap_eV": 0.0, "band_gap_with_spin_orbit_eV": 0.0, "magnetic_order": "none"}, "run_times": {"this_property": ["HSE06 single point with band energies (8 atoms, 150 k-points, bands at 11 k-points): 15 s on 16 vCPUs (AMD EPYC)."]}}